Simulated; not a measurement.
{"formula": "URhGa", "space_group": "P-62m", "property": "Bader charges", "method": {"name": "r²SCAN, with Bader's analysis of the density", "program": "our DFT code", "known_error": "In our tests on over 100 crystals, our DFT code's and VASP's mean charges of an element differed by 0.01 e in the median, and by about 0.3 e at most, in perchlorates, where our DFT code's match a calculation with all the electrons."}, "notes": ["Sites are numbered by element in the order of the structure's list, and are given only where an element's atoms differ by 0.05 e or more.", "A Bader charge is not an oxidation state: in a salt it's usually smaller, and in an alloy it also counts how the atoms share the space.", "Our own script averages the atoms' charges, and gives any maximum of the density on a bond between two like atoms of a non-metal or metalloid to those atoms.", "Electrons between the atoms, as in an electride, count as an atom's unless the density has a maximum there.", "The values leave out spin–orbit coupling.", "The remaining notes are on the crystal's structure and ground state.", "A partly filled 5f shell has several states in r²SCAN, and a calculation can end in one that is up to 0.1 eV per atom above the lowest, with another gap and another ranking of the magnetic orders. In our tests, r²SCAN's volumes for metals with moments on uranium ran from 4% too small to 7% too large.", "DFT can miss strong correlation in the 5f bands of uranium, so the real states at the Fermi level may be quite different.", "r²SCAN can give a metal moments that are too large, or that the real one lacks, and can choose the wrong order."], "caution": "The crystal's structure or ground state is in some doubt; see the notes after the results.", "values": {"mean_charges_e": {"U": 1.37, "Rh": -1.3, "Ga": -0.07}, "charges_of_unlike_sites_e": {"Rh1": -1.2, "Rh2": -1.35}, "mean_basin_volumes_Å3": {"U": 20.4, "Rh": 20.2, "Ga": 15.6}}, "structure": {"cell": {"a": 6.96, "c": 4.026}, "sites": [["U", "3f", 0.4205, 0, 0], ["Rh", "1a", 0, 0, 0], ["Rh", "2d", "1/3", "2/3", 0.5], ["Ga", "3g", 0.7624, 0, 0.5]], "relaxed_in": "r²SCAN", "starting_structure": "a calculated one from the Materials Project"}, "ground_state": {"method": "r²SCAN", "program": "our DFT code", "energy_above_hull_meV_per_atom": 0, "magnetic_order": "antiferromagnetic"}, "notes_on_the_results": {"notes": ["The remaining notes are on the crystal's structure and ground state.", "The ground state's moments on uranium are the spins alone, without the orbital moments that spin–orbit coupling brings. The real moments on uranium, and their order, may be quite different, and in many such metals they vanish.", "In its magnetic order, a distortion shifts atoms by up to 0.04 Å, which is averaged out in the structure that is given."]}, "run_times": {"this_property": ["Our DFT code, r²SCAN single point with Bader charges (18 atoms, 384 k-points, spin-polarised): 4.1 min on 16 vCPUs (AMD EPYC)."]}}